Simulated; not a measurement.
{"formula": "WMn4Ir", "space_group": "F-43m", "property": "relaxed structure and formation energy", "method": {"name": "r²SCAN", "program": "dft", "known_error": "On magnetic metals in our tests, it missed measured formation enthalpies by 0.08 eV per atom and volumes by 2% on average. Its competing phases and elements may have used any of our builds. Put on one zero, their energies agreed within 0.13 meV per atom in nine of ten, but about one magnetic run in fifty ended in another state."}, "notes": ["A learned potential took the relaxation's first steps, and DFT finished it. No distortion of lower symmetry was looked for, except any that an order of spins or orbitals brings, so the crystal may be unstable against one.", "The values with spin–orbit coupling rest on a further run, with no atom moved and the spins started along c. All the others leave it out.", "The hull is built from a list of measured and predicted phases of these elements, in the same method. Most of those were relaxed by a learned potential and then loosely by DFT, which in a few left the potential's cell as it was.", "In our tests the cohesive energies of 22 transition metals missed by 0.4 eV per atom on average, and a compound carries its elements' errors in proportion.", "The states at the Fermi level are averaged over about 0.1 eV.", "The formation energy is relative to bcc W, antiferromagnetic δ-Mn (lower in r²SCAN than its usual form) and fcc Ir.", "Our list of phases has no other structure of this formula, so none was compared.", "r²SCAN can give a metal moments that are too large, or that the real one lacks, and can choose the wrong order."], "caution": "Some of these results are doubtful; see the notes after them.", "values": {"formation_energy_eV_per_atom": 0.052, "energy_above_hull_meV_per_atom": 294, "cohesive_energy_eV_per_atom": 4.62, "band_gap_eV": 0.0, "states_at_fermi_level_per_eV_per_atom": 0.72, "unenhanced_sommerfeld_coefficient_mJ_per_K2_per_mol_of_atoms": 1.7, "density_g_per_cm3": 13.04, "volume_Å3_per_atom": 12.65, "magnetic_order": "antiferromagnetic", "kind_of_order_is_decided_in_this_method": true, "net_moment_μB_per_formula_unit": 0.0, "formation_energy_with_spin_orbit_eV_per_atom": 0.053, "band_gap_with_spin_orbit_eV": 0.0, "states_at_fermi_level_with_spin_orbit_per_eV_per_atom": 0.71, "dimensions_of_bonding": 3, "is_polar": false, "nearest_neighbours_Å": {"Mn–Mn": 2.36, "Mn–Ir": 2.78, "W–Mn": 2.79}, "neighbours": {"W": "12 Mn at 2.79 Å and 4 Ir at 2.91 Å", "Mn": "6 Mn (3 at 2.36 and 3 at 2.39 Å), 3 Ir at 2.78 Å and 3 W at 2.79 Å [icosahedron]", "Ir": "12 Mn at 2.78 Å and 4 W at 2.91 Å"}, "lowest_mixture_of_other_formulas": [{"formula": "Mn3Ir", "space_group": "Pm-3m", "share_of_atoms": 0.667, "formation_energy_eV_per_atom": -0.363, "structure_is_by_analogy": true}, {"formula": "Mn", "share_of_atoms": 0.167}, {"formula": "W", "share_of_atoms": 0.167}], "energy_above_that_mixture_meV_per_atom": 294}, "structure": {"cell": {"a": 6.72}, "sites": [["W", "4a", 0, 0, 0], ["Mn", "16e", 0.6242, 0.6242, 0.6242], ["Ir", "4c", 0.25, 0.25, 0.25]], "relaxed_in": "r²SCAN", "before_relaxation": {"source": "a calculated one from the Alexandria database", "space_group": "F-43m", "cell": {"a": 6.639}, "sites": [["W", "4a", 0, 0, 0], ["Mn", "16e", 0.6229, 0.6229, 0.6229], ["Ir", "4c", 0.25, 0.25, 0.25]]}}, "notes_on_the_results": {"notes": ["In its magnetic order, a distortion strains the crystal by up to 1.1% and shifts atoms by up to 0.01 Å, which is averaged out in the structure that is given."]}, "run_times": {"relaxation_and_ground_state": ["The learned potential PET-OMat, first guess at the structure, which DFT may not use (6 atoms): 7 s on 4 vCPUs (Intel Xeon).", "r²SCAN single point, 3 runs (6 atoms, spin-polarised): from 22 s (5×5×5 k-mesh) to 30 s (8×8×8 k-mesh, light settings) on 4 vCPUs (Intel Xeon), summing to 82 s.", "r²SCAN relaxation, 2 runs (6 atoms, 8×8×8 k-mesh, spin-polarised): 15 s (5 steps) and 15 s (6 steps) on 4 vCPUs (Intel Xeon).", "r²SCAN relaxation, 5 runs (spin-polarised): from 15 s (6 atoms, 8×8×8 k-mesh, 6 steps) to 45 s (12 atoms, 216 k-points, 10 steps) on 16 vCPUs (Intel Xeon), summing to 2.5 min.", "r²SCAN single point, 15 runs: from 5 s (6 atoms, 5×5×5 k-mesh, spin-polarised) to 62 s (6 atoms, 1,152 k-points, spin-polarised) on 4 vCPUs (Intel Xeon), summing to 6.5 min.", "r²SCAN single point, 6 runs (12 atoms, spin-polarised): from 15 s (432 k-points, light settings) to 34 s (576 k-points) on 16 vCPUs, summing to 2.4 min.", "r²SCAN single point with band energies (6 atoms, 1,152 k-points, bands at 433 k-points, spin-polarised): 14 s on 16 vCPUs (AMD EPYC).", "r²SCAN single point with density of states (6 atoms, 6×6×6 k-mesh, 12×12×12 k-mesh for the density of states, spin-polarised): 12 s on 16 vCPUs (Intel Xeon).", "r²SCAN+SOC single point with density of states (6 atoms, 6×6×6 k-mesh, 12×12×12 k-mesh for the density of states): 32 s on 16 vCPUs (Intel Xeon).", "Together these used 2.1 vCPU-hours."]}}